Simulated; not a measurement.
{"formula": "CuGaO2", "space_group": "R-3m", "property": "core-level binding energy in X-ray photoemission", "of": {"line": "Cu 2p3/2"}, "method": {"name": "HSE06 without the valence electrons' spin–orbit coupling, with a core electron taken out of one atom in a supercell of 64 atoms, and the valence electrons relaxed (ΔSCF)", "program": "dft", "known_error": "In our tests without moments, this calculation in HSE06 put 15 measured lines of elements past Ti too low by 0.4 to 2.8 eV, so only differences between one element's crystals should be set against measurements."}, "notes": ["The hole leaves the supercell charged. The DFT code adds 0.43 eV for its periodic images, with the electrons' permittivity of 4.5 to 5.9 that it gives in r²SCAN.", "Counted from the valence band's top, an energy tells as much of that top as of the atom's charge, and a spectrum that is counted from the Fermi level would lie higher.", "The energies are the calculation's own, with no measured line to set their scale. In the supercell, the DFT code's search for a lower state of the electrons was off. Satellites, vibrations and surfaces are left out.", "The remaining notes are on the crystal's structure and ground state.", "r²SCAN puts Cu's and Ag's filled d levels too high, so such a compound's gap is typically 0.8 to 1.5 eV too narrow, and can close."], "values": {"binding_energy_from_the_valence_band_top_eV": 929.49, "counted_from": "the valence band's top"}, "structure": {"cell": {"a": 2.966, "c": 17.149}, "sites": [["Cu", "3a", 0, 0, 0], ["Ga", "3b", 0, 0, 0.5], ["O", "6c", 0, 0, 0.1079]], "relaxed_in": "r²SCAN", "starting_structure": "a calculated one from the Materials Project"}, "ground_state": {"method": "r²SCAN", "program": "dft", "energy_above_hull_meV_per_atom": 0, "magnetic_order": "none"}, "notes_on_the_results": {"notes": ["The same calculation in plain r²SCAN gives 935.48 eV. Part of that difference is the core's own, and alike in all of the element's crystals."]}, "run_times": {"this_property": ["HSE06 single point (4 atoms, 432 k-points): 8 s on 16 vCPUs (AMD EPYC).", "r²SCAN DFPT permittivity and Born charges with their ground state (4 atoms, 400 k-points, 400-point k-mesh for the density and further k-points of its own for the field's response): 9 s on 4 vCPUs (AMD EPYC).", "pydefect, image-charge correction: 1 s on 4 vCPUs (Intel Xeon).", "HSE06 ΔSCF core-level binding energy from a ground state and a spin-polarised core-hole run (64 atoms, 3×3×3 k-mesh): 18 min on 32 vCPUs (AMD EPYC).", "r²SCAN single point (4 atoms, 432 k-points): 4 s on 4 vCPUs (AMD EPYC).", "r²SCAN ΔSCF core-level binding energy from a ground state and a spin-polarised core-hole run (64 atoms, 3×3×3 k-mesh): 69 s on 16 vCPUs (AMD EPYC).", "Together these used 10 vCPU-hours."]}}